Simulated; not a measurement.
{"formula": "Ca2Al2O5", "space_group": "Fmmm", "property": "quasiparticle band gap", "method": {"name": "G₀W₀ from r²SCAN, without phonons or spin–orbit coupling", "program": "dft", "known_error": "In our tests on 25 oxides such as SnO₂, CaO and LaAlO₃, G₀W₀ from r²SCAN missed 12 measured band gaps by 0.4 eV on average, either way, and lay 0.3 above 13 edges of absorption."}, "notes": ["Excitons absorb light below this gap: by some tens of meV in a covalent semiconductor, by up to several tenths of an eV in an oxide, and by 1 to 4 eV where molecular ions or separate groups, such as NO₂⁻ or VO₄³⁻, hold them.", "The DFT code gives the quasiparticle levels, and our own scripts extrapolate them in plane waves and k-points and interpolate them onto a denser mesh of k-points.", "Coordinates of k are in the reciprocal axes of the conventional cell.", "The remaining notes are on the crystal's structure and ground state.", "The crystal lies 28 meV per atom above another structure of this formula, a measured one (COD 9002389) in space group Ima2."], "caution": "Some of these results are doubtful; see the notes after them.", "structure": {"cell": {"a": 7.439, "b": 7.616, "c": 14.447}, "sites": [["Ca", "16m", 0, 0.227, 0.1437], ["Al", "8d", 0.25, 0, 0.25], ["Al", "8g", 0.3232, 0, 0], ["O", "8f", 0.25, 0.25, 0.25], ["O", "8h", 0, 0.3356, 0], ["O", "8i", 0, 0, 0.2619], ["O", "16n", 0.2185, 0, 0.1082]], "relaxed_in": "r²SCAN", "starting_structure": "a calculated one from the Alexandria database"}, "values": {"band_gap_eV": 6.29, "gap_type": "direct, or nearly so", "valence_top_at": "Γ", "conduction_bottom_at": "Γ", "least_direct_gap_eV": 6.29, "numerical_error_eV": 0.1, "quasiparticle_weight_at_valence_top": 0.8, "quasiparticle_weight_at_conduction_bottom": 0.86, "gap_between_the_same_states_in_r²SCAN_eV": 4.18, "gap_between_the_same_states_with_bare_exchange_eV": 13.5}, "ground_state": {"method": "r²SCAN", "program": "dft", "energy_above_hull_meV_per_atom": 28, "band_gap_eV": 4.18, "magnetic_order": "none"}, "notes_on_the_results": {"notes": ["Other k-points, in another valley or along a flat band, lie so near an edge in energy that whether the gap is direct is too close to tell. Taken at face value, the valence band is about as high at the zone-boundary point k = (0, 0, 1) as at Γ.", "On 45 k-points, with the screening and the empty bands cut off at 100 eV, G₀W₀'s gap is an unconverged 5.67 eV. Extrapolating the mesh, from 24 and 45 points, changes that by 0.00 eV. Extrapolating the basis, by runs with harder PAW files and cutoffs of up to 260 eV on a coarser mesh, and by a remainder that is fitted to higher cutoffs in small cells, changes it by +0.63 eV. The numerical error is about ±0.10 eV, mostly from the basis."]}, "run_times": {"this_property": ["G₀W₀@r²SCAN quasiparticle energies with their ground state, 4 runs (18 atoms): from 9 s (3 k-points, 521 bands, 100 eV screening cutoff) to 35 s (3 k-points, 1,057 bands, 165 eV screening cutoff) on 4 vCPUs (AMD EPYC), summing to 69 s.", "G₀W₀@r²SCAN quasiparticle energies with their ground state, 2 runs (18 atoms): 20 s (3 k-points, 2,020 bands, 260 eV screening cutoff) and 21 s (45 k-points, 521 bands, 100 eV screening cutoff) on 16 vCPUs (AMD EPYC).", "r²SCAN single point with band energies (18 atoms, 45 k-points, bands at 15 k-points): 16 s on 4 vCPUs (AMD EPYC).", "Together these used 17 vCPU-minutes."]}}